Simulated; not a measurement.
{"formula": "Ba4NiTc2O12", "space_group": "R-3m", "property": "relaxed structure and formation energy", "method": {"name": "r²SCAN+U (U = 2.4 eV on Ni)", "program": "dft", "known_error": "On oxides and halides with a U in our tests, it missed measured formation enthalpies by 0.03 eV per atom and volumes by 1% on average. Its competing phases and elements may have used any of our builds. Put on one zero, their energies agreed within 0.13 meV per atom in nine of ten, but about one magnetic run in fifty ended in another state."}, "notes": ["A learned potential took the relaxation's first steps, and DFT finished it. No distortion of lower symmetry was looked for, except any that an order of spins or orbitals brings, so the crystal may be unstable against one.", "The hull is built from a list of measured and predicted phases of these elements, in the same method. Most of those were relaxed by a learned potential and then loosely by DFT, which in a few left the potential's cell as it was.", "The energies of the metals with a U, and of O₂, F₂ and Cl₂, each have a shift that is fitted to measured formation enthalpies.", "The density takes Tc's mass number as 98.", "A label such as Ba1 counts that element's sites, in the structure's order.", "The formation energy is relative to bcc Ba, Ni's fitted energy, hcp Tc and O₂'s fitted energy.", "Our list of phases has no other structure of this formula, so none was compared.", "Technetium has no stable isotope, so this crystal is radioactive.", "In our tests on oxides of divalent Mn or Ni, the gap in r²SCAN with a U was mostly too narrow, by up to 1.8 eV.", "r²SCAN+U can choose the wrong magnetic order, or give one to a crystal that really has none."], "caution": "Some of these results are doubtful; see the notes after them.", "values": {"formation_energy_eV_per_atom": -2.372, "energy_above_hull_meV_per_atom": 0, "band_gap_eV": 1.52, "gap_is_direct": false, "least_direct_gap_eV": 1.53, "density_g_per_cm3": 6.42, "volume_Å3_per_atom": 13.56, "magnetic_order": "ferromagnetic", "kind_of_order_is_decided_in_this_method": false, "net_moment_μB_per_formula_unit": 2.0, "dimensions_of_bonding": 3, "is_polar": false, "nearest_neighbours_Å": {"Tc–O": 1.82, "Ni–O": 2.1, "Ba–O": 2.81}, "neighbours": {"Ba1": "12 O (6 at 2.85, 3 at 2.88 and 3 at 2.92 Å) [BaO₁₂ anticuboctahedron]", "Ba2": "12 O (3 at 2.81, 3 at 2.82 and 6 at 2.84 Å) [BaO₁₂ cuboctahedron]", "Ni": "6 O at 2.10 Å [NiO₆ octahedron]", "Tc": "6 O (3 at 1.82 and 3 at 1.95 Å) [TcO₆ octahedron, angles 88 to 94°]", "O1": "1 Tc at 1.82 Å and 4 Ba (1 at 2.82, 2 at 2.85 and 1 at 2.88 Å)", "O2": "1 Tc at 1.95 Å, 1 Ni at 2.10 Å (Tc–O–Ni 178°) and 4 Ba (1 at 2.81, 2 at 2.84 and 1 at 2.92 Å)"}, "shortest_distances_of_other_pairs_Å": {"Ba–Ni": 3.47, "Ba–Tc": 3.49, "Ba–Ba": 3.88}, "lowest_mixture_of_other_formulas": [{"formula": "Ba5Tc3O16", "space_group": "P6_3cm", "share_of_atoms": 0.455, "formation_energy_eV_per_atom": -2.385, "structure_is_by_analogy": true}, {"formula": "Ba2NiTcO6", "space_group": "Fm-3m", "share_of_atoms": 0.4, "formation_energy_eV_per_atom": -2.309, "structure_is_from": "our own calculations"}, {"formula": "Ba11Tc4O24", "space_group": "I4_1/a", "share_of_atoms": 0.082, "formation_energy_eV_per_atom": -2.605, "structure_is_by_analogy": true}, {"formula": "BaNiO3", "space_group": "P6_3/mmc", "share_of_atoms": 0.063, "formation_energy_eV_per_atom": -1.875, "structure_is_from": "the Materials Project"}], "energy_above_that_mixture_meV_per_atom": -32}, "structure": {"cell": {"a": 5.685, "c": 27.618}, "sites": [["Ba", "6c", 0, 0, 0.1291], ["Ba", "6c", 0, 0, 0.2925], ["Ni", "3a", 0, 0, 0], ["Tc", "6c", 0, 0, 0.4196], ["O", "18h", 0.1562, 0.8438, 0.4545], ["O", "18h", 0.1585, 0.8415, 0.623]], "relaxed_in": "r²SCAN+U (U = 2.4 eV on Ni)", "before_relaxation": {"source": "a guess, made by putting other elements into another crystal's structure, and relaxing or resizing it with learned potentials", "space_group": "R-3m", "cell": {"a": 5.67, "c": 27.646}, "sites": [["Ba", "6c", 0, 0, 0.1288], ["Ba", "6c", 0, 0, 0.2926], ["Ni", "3a", 0, 0, 0], ["Tc", "6c", 0, 0, 0.4193], ["O", "18h", 0.1565, 0.8435, 0.4542], ["O", "18h", 0.1593, 0.8407, 0.6233]]}}, "notes_on_the_results": {"notes": ["Another state ties with parallel spins, which are shown by convention.", "The lowest orders that were compared lie within 1 meV per magnetic atom of each other, so in this method the crystal would order only below about 10 K, if at all, unless other pairs of spins couple more strongly.", "Through its 12 O, Ba1 shares faces with 7 Ba, 1 Ni and 3 Tc, and corners with 9 Ba and 3 Tc. Through its 12 O, Ba2 shares faces with 7 Ba, 3 Ni and 4 Tc, and corners with 9 Ba. Through its 6 O, Ni shares faces with 8 Ba, and corners with 6 Tc. Through its 6 O, Tc shares faces with 7 Ba, and corners with 3 Ba and 3 Ni.", "The relaxed crystal is itself among the listed phases, one built by analogy with a form of Ba₄NiRe₂O₁₂.", "The magnetic order is undecided, since the lowest states are too close to rank with confidence.", "Occupations of the d shells' natural orbitals, out of 1 for each spin, with U = 2.4 eV on Ni: Ni, majority 0.99 × 5 and minority 0.99 × 3, 0.14 × 2.", "The band gap is indirect, from the zone-boundary point k = (0.5, 0, 0.5) to a point near k = (0, 0.52, 0.17). At their nearest, the two edges' k-points lie 0.15 Å⁻¹ apart. Both edges of the gap belong to the majority spin. The least direct gap within one spin lies at the zone-boundary point k = (0.5, 0, 0.5). Here k is in the reciprocal axes of the conventional cell."]}, "run_times": {"relaxation_and_ground_state": ["The learned potential PET-OMat, first guess at the structure, which DFT may not use (19 atoms): 8 s on 4 vCPUs (Intel Xeon).", "r²SCAN+U single point, 4 runs: from 16 s (19 atoms, 32 k-points, light settings) to 49 s (38 atoms, 16 k-points, spin-polarised, light settings) on 4 vCPUs (Intel Xeon), summing to 1.7 min.", "r²SCAN+U single point, 6 runs (spin-polarised): from 18 s (38 atoms, 16 k-points, light settings) to 28 s (38 atoms, 100 k-points) on 16 vCPUs (Intel Xeon), summing to 2.1 min.", "r²SCAN+U relaxation (19 atoms, 32 k-points, spin-polarised, 6 steps): 13 s on 16 vCPUs (Intel Xeon).", "r²SCAN+U single point with band energies, 3 runs (19 atoms, 200 k-points, spin-polarised): from 24 s (bands at 24 k-points) to 43 s (bands at 33 k-points) on 16 vCPUs (Intel Xeon), summing to 96 s.", "Together these used 70 vCPU-minutes."]}}